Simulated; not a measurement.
{"formula": "Rb3PaV2Te6", "space_group": "C2/m", "property": "magnetic ground state among collinear orders", "method": {"name": "r²SCAN+rVV10", "program": "dft", "known_error": "On compounds of Ce, Yb and the actinides in our tests, it told rightly whether a magnet has a net moment or is an antiferromagnet in 29 of 41, and gave moments to 30 of 43 that have no magnetic order. Its competing phases and elements may have used any of our builds. Put on one zero, their energies agreed within 0.13 meV per atom in nine of ten, but about one magnetic run in fifty ended in another state."}, "notes": ["The moments are spins alone, and a site's is that within a sphere whose radius is about 0.4 of its atom's shortest bond.", "A label such as Te1 counts that element's sites, in the structure's order.", "The values with spin–orbit coupling rest on a further run, with no atom moved and the spins started along c. All the others leave it out.", "Few compounds of Pa have been made, so a missing competing phase is likelier than usual.", "A partly filled 5f shell has several states in r²SCAN, and a calculation can end in one that is up to 0.1 eV per atom above the lowest, with another gap and another ranking of the magnetic orders.", "The moments on protactinium are the spins alone, without the orbital moment, which opposes the spin and is usually as large or larger. The real moments on protactinium, and their order, may be quite different, or they may vanish.", "With moments on an open 5f shell, the gap in r²SCAN+rVV10 was typically one to two thirds of HSE06's in our tests, both without spin–orbit coupling, which may narrow them."], "caution": "Some of these results are doubtful; see the notes after them.", "values": {"magnetic_order": "ferromagnetic", "kind_of_order_is_decided_in_this_method": false, "net_moment_μB_per_formula_unit": 6.0, "magnetisation_T": 0.18, "site_moments_μB": {"Pa": 0.49, "V": 2.57, "Te1": -0.06, "Te2": -0.06}, "with_spin_orbit": {"sizes_of_spin_moments_μB": {"Pa": 0.38, "V": 2.58}, "net_spin_moment_μB_per_formula_unit": 5.97}, "without_it_on_the_same_k_points": {"sizes_of_spin_moments_μB": {"Pa": 0.49, "V": 2.57}, "net_spin_moment_μB_per_formula_unit": 6.0}, "list_of_orders": [{"order": "spins opposed in none of the Pa–V pairs at 4.25 Å, none of the V–V pairs at 4.25 Å and all at 8.80 Å", "energy_meV_per_magnetic_atom": -0.2}, {"order": "parallel spins", "energy_meV_per_magnetic_atom": 0}, {"order": "spins opposed in 1/3 of the Pa–V pairs at 4.25 Å, 1/3 of the V–V pairs at 4.25 Å and none at 8.80 Å (0.2 μB on Pa)", "energy_meV_per_magnetic_atom": 14.8}]}, "structure": {"cell": {"a": 7.369, "b": 12.75, "c": 8.804, "beta": 106.23}, "sites": [["Rb", "2a", 0, 0, 0], ["Rb", "4g", 0, 0.3379, 0], ["Pa", "2d", 0, 0.5, 0.5], ["V", "4h", 0, 0.1671, 0.5], ["Te", "4i", 0.214, 0, 0.6884], ["Te", "8j", 0.2378, 0.3258, 0.6905]], "relaxed_in": "r²SCAN+rVV10", "starting_structure": "a calculated one from the Alexandria database"}, "ground_state": {"method": "r²SCAN+rVV10", "program": "dft", "energy_above_hull_meV_per_atom": 0}, "notes_on_the_results": {"notes": ["By their coarse meshes of k-points, the list's energies can be several meV off.", "The magnetic order is undecided, since the lowest states are too close to rank with confidence. One of them has opposed spins and no net moment, and the values are for another.", "No state is clearly lower than this one, of those found from 18 collinear starts. The list's distances and energies, per Pa or V atom, are from rougher runs with fewer k-points, on the structure relaxed from parallel spins. With the full k-points, and relaxed only where that promised a gain, the best other state lies 0.2 meV per Pa or V atom lower. That is so slight that parallel spins are shown by convention. The list leaves out further states, from +15.2 up."]}}